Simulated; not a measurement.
{"series": "Ions by the loss of O from MO2(NMe2)2, in the gas", "what_changes": "the central atom, M", "about": "These values are gathered from the members' own records, and the series may have further members that aren't given here. A pair of members is compared in the methods that have both. The methods disagree on it if two put it in opposite orders, each by more than any stated margin, and it's otherwise too close to tell if one is within that margin. Signs are counted likewise. A percentage is null where the mean size is within the margin. Agreement between methods doesn't show that they're right.", "quantities": [{"quantity": "the threshold at 0 K of dissociative attachment, with the electron on what is lost, in eV", "methods_and_checks": ["A threshold is the least energy that an electron has to bring for the parts at rest, with no barrier or resonance calculated, and a negative one means that the step gives out energy. Single points in PySCF, in a triple-zeta basis with diffuse functions (quadruple zeta for CCSD(T)), on ωB97X-D3(BJ) structures, with a shared spin–orbit shift and, unless the value is vertical, zero-point energy. A member may never have been made. Each ion has the lowest form that any start reached. Other isomers weren't searched for, and may lie lower. Thresholds of attachment aren't checked against measurements."], "members": [{"member": "e⁻ + CrO2(NMe2)2 → CrO(NMe2)2 + O⁻", "note": "The double hybrid lies 1.16 eV outside the other functionals' range for this value. Either side may be wrong, as where one determinant describes a species badly. In the reference determinant of B2GP-PLYP-D3(BJ), CrO(NMe2)2 is a mixture of spins (⟨S²⟩ is 2.20, against 2.00 for a pure triplet), which makes B2GP-PLYP-D3(BJ) less sure.", "ωB97M-V": 3.08, "PBE0-D3(BJ)": 3.32, "r²SCAN-D4": 4.24, "B2GP-PLYP-D3(BJ)": 5.4}, {"member": "e⁻ + MoO2(NMe2)2 → MoO(NMe2)2 + O⁻", "ωB97M-V": 5.0, "PBE0-D3(BJ)": 5.3, "r²SCAN-D4": 5.57, "B2GP-PLYP-D3(BJ)": 5.55}, {"member": "e⁻ + WO2(NMe2)2 → WO(NMe2)2 + O⁻", "ωB97M-V": 5.56, "PBE0-D3(BJ)": 5.76, "r²SCAN-D4": 5.95, "B2GP-PLYP-D3(BJ)": 5.91}], "agreement": {"margin": 0.05, "all methods": {"on_each_member's_sign": {"agree": 3, "disagree": 0}, "on_each_pair's_order": {"agree": 3, "disagree": 0}}, "PBE0-D3(BJ) against ωB97M-V": {"on_each_member's_sign": {"agree": 3, "disagree": 0}, "on_each_pair's_order": {"agree": 3, "disagree": 0}, "mean_difference": 0.247, "mean_absolute_difference_as_percent_of_the_mean_size": 5.4, "mean_absolute_difference_in_changes_between_members_as_percent_of_their_mean_size": 4.0}, "r²SCAN-D4 against ωB97M-V": {"on_each_member's_sign": {"agree": 3, "disagree": 0}, "on_each_pair's_order": {"agree": 3, "disagree": 0}, "mean_difference": 0.707, "mean_absolute_difference_as_percent_of_the_mean_size": 15.5, "mean_absolute_difference_in_changes_between_members_as_percent_of_their_mean_size": 31.0}, "B2GP-PLYP-D3(BJ) against ωB97M-V": {"on_each_member's_sign": {"agree": 3, "disagree": 0}, "on_each_pair's_order": {"agree": 3, "disagree": 0}, "mean_difference": 1.07, "mean_absolute_difference_as_percent_of_the_mean_size": 23.6, "mean_absolute_difference_in_changes_between_members_as_percent_of_their_mean_size": 79.4}}}, {"quantity": "the threshold at 0 K of dissociative ionisation, in eV", "methods_and_checks": ["A threshold is the least energy that an electron has to bring for the parts at rest, with no barrier or resonance calculated, and a negative one means that the step gives out energy. Single points in PySCF, in a triple-zeta basis with diffuse functions (quadruple zeta for CCSD(T)), on ωB97X-D3(BJ) structures, with a shared spin–orbit shift and, unless the value is vertical, zero-point energy. A member may never have been made. Each ion has the lowest form that any start reached. Other isomers weren't searched for, and may lie lower. The check that follows covers only the members that are marked as within it. On 16 measured thresholds of dissociative ionisation (of halomethanes, three hydrides and three carbonyls), ωB97M-V is off by a mean of 0.25 eV (2.1%), which passes the limit of 3% that was set beforehand, as do its trends."], "members": [{"member": "e⁻ + CrO2(NMe2)2 → CrO(NMe2)2⁺ + O + 2 e⁻", "note": "The double hybrid lies 2.16 eV outside the other functionals' range for this value. Either side may be wrong, as where one determinant describes a species badly. In ωB97M-V, CrO(NMe2)2⁺ is a mixture of spins (⟨S²⟩ is 1.16, against 0.75 for a pure doublet), and no energy is corrected for that.", "ωB97M-V": 11.63, "PBE0-D3(BJ)": 11.6, "r²SCAN-D4": 12.26, "B2GP-PLYP-D3(BJ)": 14.42}, {"member": "e⁻ + MoO2(NMe2)2 → MoO(NMe2)2⁺ + O + 2 e⁻", "ωB97M-V": 12.82, "PBE0-D3(BJ)": 12.73, "r²SCAN-D4": 12.98, "B2GP-PLYP-D3(BJ)": 13.03}, {"member": "e⁻ + WO2(NMe2)2 → WO(NMe2)2⁺ + O + 2 e⁻", "ωB97M-V": 13.47, "PBE0-D3(BJ)": 13.35, "r²SCAN-D4": 13.56, "B2GP-PLYP-D3(BJ)": 13.57}], "agreement": {"margin": 0.05, "all methods": {"on_each_member's_sign": {"agree": 3, "disagree": 0}, "on_each_pair's_order": {"agree": 1, "disagree": 2}}, "PBE0-D3(BJ) against ωB97M-V": {"on_each_member's_sign": {"agree": 3, "disagree": 0}, "on_each_pair's_order": {"agree": 3, "disagree": 0}, "mean_difference": -0.08, "mean_absolute_difference_as_percent_of_the_mean_size": 0.6, "mean_absolute_difference_in_changes_between_members_as_percent_of_their_mean_size": 4.9}, "r²SCAN-D4 against ωB97M-V": {"on_each_member's_sign": {"agree": 3, "disagree": 0}, "on_each_pair's_order": {"agree": 3, "disagree": 0}, "mean_difference": 0.293, "mean_absolute_difference_as_percent_of_the_mean_size": 2.3, "mean_absolute_difference_in_changes_between_members_as_percent_of_their_mean_size": 29.3}, "B2GP-PLYP-D3(BJ) against ωB97M-V": {"on_each_member's_sign": {"agree": 3, "disagree": 0}, "on_each_pair's_order": {"agree": 1, "disagree": 2}, "mean_difference": 1.03, "mean_absolute_difference_as_percent_of_the_mean_size": 8.2, "mean_absolute_difference_in_changes_between_members_as_percent_of_their_mean_size": 146.2}}}, {"quantity": "the threshold at 0 K of dissociative attachment, with the electron on what remains, in eV", "methods_and_checks": ["A threshold is the least energy that an electron has to bring for the parts at rest, with no barrier or resonance calculated, and a negative one means that the step gives out energy. Single points in PySCF, in a triple-zeta basis with diffuse functions (quadruple zeta for CCSD(T)), on ωB97X-D3(BJ) structures, with a shared spin–orbit shift and, unless the value is vertical, zero-point energy. A member may never have been made. Each ion has the lowest form that any start reached. Other isomers weren't searched for, and may lie lower. Thresholds of attachment aren't checked against measurements."], "members": [{"member": "e⁻ + CrO2(NMe2)2 → CrO(NMe2)2⁻ + O", "note": "The double hybrid lies 1.10 eV outside the other functionals' range for this value. Either side may be wrong, as where one determinant describes a species badly.", "ωB97M-V": 3.13, "PBE0-D3(BJ)": 3.41, "r²SCAN-D4": 4.75, "B2GP-PLYP-D3(BJ)": 5.84}, {"member": "e⁻ + MoO2(NMe2)2 → MoO(NMe2)2⁻ + O", "ωB97M-V": 5.74, "PBE0-D3(BJ)": 5.97, "r²SCAN-D4": 6.43, "B2GP-PLYP-D3(BJ)": 6.42}, {"member": "e⁻ + WO2(NMe2)2 → WO(NMe2)2⁻ + O", "ωB97M-V": 6.71, "PBE0-D3(BJ)": 6.84, "r²SCAN-D4": 7.19, "B2GP-PLYP-D3(BJ)": 7.12}], "agreement": {"margin": 0.05, "all methods": {"on_each_member's_sign": {"agree": 3, "disagree": 0}, "on_each_pair's_order": {"agree": 3, "disagree": 0}}, "PBE0-D3(BJ) against ωB97M-V": {"on_each_member's_sign": {"agree": 3, "disagree": 0}, "on_each_pair's_order": {"agree": 3, "disagree": 0}, "mean_difference": 0.213, "mean_absolute_difference_as_percent_of_the_mean_size": 4.1, "mean_absolute_difference_in_changes_between_members_as_percent_of_their_mean_size": 4.2}, "r²SCAN-D4 against ωB97M-V": {"on_each_member's_sign": {"agree": 3, "disagree": 0}, "on_each_pair's_order": {"agree": 3, "disagree": 0}, "mean_difference": 0.93, "mean_absolute_difference_as_percent_of_the_mean_size": 17.9, "mean_absolute_difference_in_changes_between_members_as_percent_of_their_mean_size": 31.8}, "B2GP-PLYP-D3(BJ) against ωB97M-V": {"on_each_member's_sign": {"agree": 3, "disagree": 0}, "on_each_pair's_order": {"agree": 3, "disagree": 0}, "mean_difference": 1.27, "mean_absolute_difference_as_percent_of_the_mean_size": 24.4, "mean_absolute_difference_in_changes_between_members_as_percent_of_their_mean_size": 64.2}}}]}